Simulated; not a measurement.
{"film": "amorphous In–Ga–Zn oxide (In:Ga:Zn = 5:1:3)", "defect": "one added H", "method": "Plane-wave PAW DFT in VASP 6.6.1, with the potentials In_d, Ga_d_GW, Zn, O and H, at 450 eV, in a periodic amorphous cell of about 72 metal atoms, made self-consistent at the one k-point (¼, ¼, ¼). Each run begins with a rough one in PBEsol, which in a charged cell gives a BRMIX warning, as it starts from neutral atoms. Every run is a single point at a structure that r²SCAN relaxed in our DFT code, in a cell that a learned potential had quenched. A defect's structure is a minimum from a search about one site. It needn't be the lowest there, nor its charge the stable one. The cell has one defect for about 100 O, and a uniform background cancels any charge. Its O are matched to the perfect film's by the least movement, which also names any vacant site, and a distance from the defect is from the nearest of that site and its H. r²SCAN and LAK are meta-GGAs, and HSE06 is a screened hybrid. A shift is a core electron's binding energy, as XPS sees it, less its element's mean in the perfect cell. An initial-state shift has no hole, and is that of the depth of r²SCAN's 1s level, for the metals too. A shift with the hole comes from the cost in total energy of taking an electron from one atom's O 1s, In 3d, Ga 2p or Zn 2p shell and out of the cell, while the valence electrons relax, without spin, and the atoms and the other core electrons are held. That cost less the 1s level's depth is set against its mean over eight O, or two atoms of that metal, drawn at random from the perfect cell, and the difference is added to the initial-state shift. A defect's cell is aligned with the perfect one on the levels of the half of the atoms that lie furthest from the defect. The atoms described are any hydroxyl's O, the nearest metal to any H on metal and, where electrons are trapped, the nearby metal or pair of metals whose spheres gain most s electrons in r²SCAN. Beside an H, those must also match the metals that hold the electrons in our DFT code. If that leaves no O or no metal, the most changed one is added, which is that within 4 Å whose 1s level the defect moves most, up or down. In, Ga and Zn count as bonded to O within 2.65, 2.35 and 2.5 Å, and to H within 2.45, 2.2 and 2.25, and H to O within 1.3.", "film's_making": "The film is modelled by 6 cubic, periodic and stoichiometric cells of 168 atoms, with no surface and no hydrogen of their own. A learned potential cooled each from a melt, at 10 K/ps from 1,900 to 700 K, at no pressure. 2 more of this film's cells were dropped for beginning to crystallise. r²SCAN relaxed the cells to zero pressure, though a cube keeps a shear stress of about 1 GPa, and aged them: it put a vacancy (neutral, and +2) or a proton at each O, or a hydride beside each metal atom, relaxed, undid that and relaxed again, and kept any form that was over 0.04 eV lower with no O–O or metal–metal bond. A wider search can still find lower ones. A sputtered or ALD film isn't made so, and its structure may differ.", "known_errors": "An initial-state shift can have the wrong sign beside a defect: in our first 450 or so defects, r²SCAN's hole added 0.4 to 1.0 eV at a hydroxyl, and took 0.3 to 1.0 eV from a metal with trapped electrons, 0.2 ± 0.1 from a hydride's metal and 0.1 ± 0.2 from an O beside a vacancy. Beside a charged defect that was alone, with no free carriers, the shifts would be roughly 0.2 eV higher for each positive charge and lower for each negative one, which can be 100% of them, and that isn't added. The few drawn atoms leave the zero of the shifts with a hole unsure by about 0.04 eV, or 8% of a shift of 0.5 eV. In five defects' cells, a cutoff of 600 eV or four k-points moved r²SCAN's shifts by at most 0.01 eV, or 2% of their mean size. Between gases, such shifts were within about 5% of those of PySCF with all electrons, though each metal had only two or three gases. No larger cell was tried, and no second code has repeated a film.", "lab_check": "Against hydroxyls' measured O 1s shifts in eight crystalline hydroxides and oxyhydroxides, r²SCAN's were 14% (0.16 eV) off on average, mostly too small, which passes our bar of 25%. LAK's and HSE06's were 12% off. In amorphous InGaZnO₄, ZnGa₂O₄ and ZnAl₂O₄, seven separations of O 1s from a metal's line, less the same in that metal's own oxide, were 92% (0.23 eV) off in r²SCAN, which misses that bar, though the sources themselves scatter by 0.1 to 0.3 eV. The shifts of metal–metal bonds in GaSe and InSe had the right sign and were 33% too small, but are too few for a test. No shift at a vacancy or a hydride was checked.", "series": "XPS shifts: added H atoms in amorphous In–Ga–Zn oxide (In:Ga:Zn = 5:1:3)", "cell": {"name": "cell 1, site 110", "atoms_with_no_defect": "In40 Ga8 Zn24 O96", "side_Å": 12.89, "film's_density_g/cm³": 6.31}, "charge": "+1", "hydrogen_is": "a hydroxyl", "atoms_within_4_Å_of_the_defect_or_described_below,_by_their_numbers_in_this_cell,_xyz_in_Å": "H 168: 0.00 0.00 0.00; O 95: 0.51 -0.53 -0.64; O 85: -1.12 0.75 1.47; O 110: -0.45 1.97 -0.92; In 7: 1.51 1.18 -1.72; Zn 52: -1.10 -1.56 -1.74; In 2: -2.34 1.09 -0.33; In 15: 1.99 -1.60 0.56; In 27: 0.44 0.12 2.69; O 87: 2.26 0.24 1.62; O 122: -2.90 -0.86 -0.82; O 167: 0.69 -1.97 2.36; O 115: -1.32 -3.02 -0.04; O 112: -0.97 -0.13 -3.16; In 22: 0.02 3.28 0.67; O 78: 2.01 2.68 -0.16; Ga 47: -2.93 -2.21 0.46; O 161: 2.83 -2.13 -1.23; O 83: 0.43 -2.71 -2.75; O 105: 3.68 0.79 -1.12; O 160: -2.92 -1.64 2.19", "atoms": [{"line": "O 1s of atom 95", "is": "a hydroxyl's O", "neighbours_(and_how_many_O_each_metal_has)": "In at 2.18 Å (6 O), Zn at 2.20 Å (6 O), In at 2.25 Å (6 O); H at 0.978 Å", "from_the_defect_Å": 0.98, "in_the_perfect_film": "Zn at 1.98 Å (6 O), In at 2.07 Å (6 O), In at 2.11 Å (6 O)", "moved_from_there_Å": 0.05, "initial-state_shift_in_r²SCAN_eV": 0.84, "of_which_the_change_from_the_perfect_film_eV": 1.7, "shift_with_the_hole_eV": {"r²SCAN": 1.5, "LAK": 1.65, "HSE06": 1.52}}, {"line": "In 3d of atom 7", "is": "the most changed metal within 4 Å", "neighbours": "O at 2.13, 2.23, 2.24, 2.25, 2.26 and 2.29 Å; nearest metal Ga at 3.34 Å", "from_the_defect_Å": 2.57, "in_the_perfect_film": "O at 2.11, 2.16, 2.23, 2.27, 2.33 and 2.35 Å; nearest metal In at 3.36 Å", "moved_from_there_Å": 0.14, "initial-state_shift_in_r²SCAN_eV": 0.33, "of_which_the_change_from_the_perfect_film_eV": 0.4, "shift_with_the_hole_eV": {"r²SCAN": 0.28, "LAK": 0.32, "HSE06": 0.28}}], "other_atoms_within_4_Å": {"columns": "the atom (and its neighbours), its distance from the defect in Å, its initial-state shift in r²SCAN, and the change in that from the perfect film, in eV", "rows": ["O 85 (In3) 2.00 -0.28 0.12", "O 110 (In4) 2.22 -0.31 0.17", "Zn 52 (6 O) 2.58 -0.20 0.22", "In 2 (5 O) 2.60 -0.07 0.17", "In 15 (6 O) 2.61 -0.29 0.26", "In 27 (5 O) 2.73 0.07 0.02", "O 87 (In4) 2.79 -0.01 0.17", "O 122 (In2GaZn) 3.13 0.18 0.10", "O 167 (In3) 3.15 -0.32 0.09", "O 115 (InGaZn2) 3.30 0.26 0.08", "O 112 (In2Zn) 3.30 -0.60 0.14", "In 22 (6 O) 3.35 0.37 0.10", "O 78 (In3Zn) 3.35 0.00 0.21", "Ga 47 (4 O) 3.69 -0.10 0.05", "O 161 (In3) 3.75 -0.72 0.17", "O 83 (In2GaZn) 3.88 -0.01 0.12", "O 105 (In4) 3.93 -0.05 0.11", "O 160 (InGaZn) 4.00 -0.04 -0.06"]}, "initial-state_shifts_in_r²SCAN_of_the_cell's_95_O_other_than_a_hydroxyl's": {"mean_change_from_the_perfect_film_of_the_12_within_4_Å_eV": 0.12, "greatest_eV": {"here": 1.2, "at_the_same_sites_in_the_perfect_film": 1.18}, "number_over_+0.8_eV": {"here": 2, "at_the_same_sites_in_the_perfect_film": 2}}, "rough_addition_to_the_shifts_beside_the_defect_if_it_were_alone,_with_no_background_or_free_carriers,_as_a_point_charge_in_the_film's_calculated_static_permittivity_eV": 0.18, "mean_seconds_for_one_hole_on_16_vCPUs,_with_the_last_two_starting_from_r²SCAN's_orbitals": {"the start in PBEsol": 281, "r²SCAN": 498, "LAK": 577, "HSE06": 2888}, "run_times": ["r²SCAN ground state, with core levels and field gradients, in VASP, 2 runs (168 to 169 atoms): 720 to 733 s each on 16 vCPUs (AMD EPYC, Intel Xeon).", "single points with a core hole in r²SCAN, then LAK, then HSE06, in VASP, 2 runs (169 atoms): 3,983 to 4,507 s each on 16 vCPUs (AMD EPYC).", "LAK ground state, with core levels and field gradients, in VASP (169 atoms): 756 s on 16 vCPUs (Intel Xeon).", "HSE06 ground state, with core levels and field gradients, in VASP (169 atoms): 3,231 s on 16 vCPUs (AMD EPYC)."]}